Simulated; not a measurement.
{"formula": "GaSbS", "space_group": "Cmc2_1", "property": "relaxed structure and formation energy", "method": {"name": "r²SCAN+rVV10", "program": "dft"}, "notes": ["A learned potential took the relaxation's first steps, and DFT finished it. No distortion of lower symmetry was looked for, except any that an order of spins or orbitals brings, so the crystal may be unstable against one.", "The values with spin–orbit coupling rest on a further run, with no atom moved. All the others leave it out.", "The hull is built from a list of measured and predicted phases of these elements, in the same method. Most of those were relaxed by a learned potential and then loosely by DFT, which in a few left the potential's cell as it was.", "The states at the Fermi level are averaged over about 0.1 eV.", "Our list of phases has no other structure of this formula, so none was compared."], "caution": "Some of these results are doubtful; see the notes after them.", "values": {"formation_energy_eV_per_atom": -0.418, "energy_above_hull_meV_per_atom": 98, "cohesive_energy_eV_per_atom": 3.39, "band_gap_eV": 0.0, "states_at_fermi_level_per_eV_per_atom": 0.14, "unenhanced_sommerfeld_coefficient_mJ_per_K2_per_mol_of_atoms": 0.33, "density_g_per_cm3": 4.87, "volume_Å3_per_atom": 25.4, "magnetic_order": "none", "formation_energy_with_spin_orbit_eV_per_atom": -0.417, "band_gap_with_spin_orbit_eV": 0.0, "states_at_fermi_level_with_spin_orbit_per_eV_per_atom": 0.14, "dimensions_of_bonding": 3, "is_polar": true, "nearest_neighbours_Å": {"Ga–S": 2.29, "Ga–Sb": 2.63}, "neighbours": {"Ga": "3 S (2 at 2.29 and 1 at 2.38 Å) and 1 Sb at 2.63 Å [GaS₃Sb, with angles of 97, 100, 104 and 126°]", "Sb": "1 Ga at 2.63 Å and 2 Sb at 3.01 Å", "S": "3 Ga (2 at 2.29 and 1 at 2.38 Å)"}, "shortest_distances_of_other_pairs_Å": {"Ga–Ga": 3.43}, "lowest_mixture_of_other_formulas": [{"formula": "GaS", "space_group": "P6_3/mmc", "share_of_atoms": 0.667, "formation_energy_eV_per_atom": -0.774, "structure_is_from": "the Materials Project"}, {"formula": "Sb", "share_of_atoms": 0.333}], "energy_above_that_mixture_meV_per_atom": 98}, "structure": {"cell": {"a": 3.425, "b": 14.968, "c": 5.945}, "sites": [["Ga", "4a", 0, 0.1912, 0], ["Sb", "4a", 0, 0.0158, 0.0378], ["S", "4a", 0, 0.2159, 0.6046]], "relaxed_in": "r²SCAN+rVV10", "before_relaxation": {"source": "a calculated one from the Alexandria database", "space_group": "Cmc2_1", "cell": {"a": 3.443, "b": 15.168, "c": 6.067}, "sites": [["Ga", "4a", 0, 0.1914, 0], ["Sb", "4a", 0, 0.0155, 0.0355], ["S", "4a", 0, 0.2156, 0.6061]]}}, "notes_on_the_results": {"notes": ["In a separate calculation of its elastic constants at 0 K, a strain lowered the structure's energy, so it came out mechanically unstable. These values are for it undistorted.", "Through its 3 S, Ga shares corners with 6 Ga (Ga–S–Ga 97 to 111°). That count leaves out Sb.", "The formation energy is relative to α-Ga, rhombohedral Sb and orthorhombic S₈.", "No moments survive from a start with parallel spins."], "on_the_method": {"known_error": "On compounds with a large volume per atom in our tests, it missed measured formation enthalpies by 0.06 eV per atom and volumes by 1.7% on average. Its competing phases and elements may have used any of our builds. Put on one zero, their energies agreed within 0.13 meV per atom in nine of ten, but about one magnetic run in fifty ended in another state."}}, "run_times": {"relaxation_and_ground_state": ["The learned potential PET-MAD, first guess at the structure, which DFT may not use (6 atoms): 12 s on 4 vCPUs (Intel Xeon).", "r²SCAN+rVV10 single point, 4 runs (6 atoms): from 7 s (200 k-points, light settings) to 22 s (756 k-points) on 4 vCPUs (AMD EPYC), summing to 52 s.", "r²SCAN+rVV10 relaxation, 2 runs (6 atoms): 13 s (240 k-points, 7 steps) and 15 s (756 k-points, 4 steps) on 16 vCPUs (AMD EPYC).", "r²SCAN+rVV10 single point with band energies (6 atoms, 320 k-points, bands at 264 k-points): 9 s on 16 vCPUs (AMD EPYC).", "r²SCAN+rVV10 single point with density of states (6 atoms, 120 k-points, 960-point k-mesh for the density of states): 16 s on 4 vCPUs (AMD EPYC).", "r²SCAN+rVV10+SOC single point with density of states (6 atoms, 120 k-points, 960-point k-mesh for the density of states): 23 s on 16 vCPUs (AMD EPYC).", "Together these used 21 vCPU-minutes."]}}